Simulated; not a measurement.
{"formula": "Hf2(CN2)N2", "space_group": "P-3m1", "property": "electric field gradients and quadrupole couplings", "method": {"name": "r²SCAN", "program": "dft", "known_error": "In our tests on 74 crystals, 83 quadrupole couplings of various elements lay typically 10% from the measured ones, and within 25% four times in five, though small ones can be far off."}, "notes": ["The gradients are for atoms at rest. Vzz is the tensor's principal value of largest size. A coupling is the size of eQVzz/h, for the isotope's tabulated quadrupole moment Q (Stone, IAEA, INDC(NDS)-0833, 2021). A site's number counts its element's sites in the structure's order.", "Spin–orbit coupling is left out, which can move the gradients at and beside Hf. In our tests it moved some heavy elements' by next to nothing, and Bi's in Bi₂Se₃ by over half.", "The remaining notes are on the crystal's structure and ground state.", "The gap in r²SCAN is typically 20 to 30% too narrow, by our tests."], "values": {"sites": {"Hf": {"Vzz_1e21_V_per_m2": 23.1, "asymmetry": 0.0, "isotope": "177Hf", "quadrupole_coupling_size_MHz": 1880, "highest_NQR_line_MHz": 403}, "C": {"Vzz_1e21_V_per_m2": -4.16, "asymmetry": 0.0}, "N1": {"Vzz_1e21_V_per_m2": 1.51, "asymmetry": 0.0, "Vzz_axis": "along c (towards a neighbouring C)", "isotope": "14N", "quadrupole_coupling_size_MHz": 0.747, "highest_NQR_line_MHz": 0.56}, "N2": {"Vzz_1e21_V_per_m2": 0.059, "asymmetry": 0.0, "Vzz_axis": "along c (towards a neighbouring Hf)", "isotope": "14N", "quadrupole_coupling_size_MHz": 0.029, "highest_NQR_line_MHz": 0.022}}}, "structure": {"cell": {"a": 3.515, "c": 8.041}, "sites": [["Hf", "2d", "1/3", "2/3", 0.3358], ["C", "1a", 0, 0, 0], ["N", "2c", 0, 0, 0.1524], ["N", "2d", "1/3", "2/3", 0.6057]], "relaxed_in": "r²SCAN", "starting_structure": "a calculated one, made by putting other elements into a structure from the Materials Project or the Crystallography Open Database and relaxing it with the learned potential PET-OMat"}, "ground_state": {"method": "r²SCAN", "program": "dft", "energy_above_hull_meV_per_atom": 0, "magnetic_order": "none"}, "notes_on_the_results": {"notes": ["By Löwdin's projections, N1's p orbital along the axis of Vzz holds 1.33 electrons, and the two across it 1.41 each on average; N2's p orbital along the axis of Vzz holds 1.42 electrons, and the two across it 1.43 each on average. These counts move charge from anions to cations, so they compare only between sites with like neighbours, and to about 0.03 electron. So small an imbalance says little about the gradient."]}, "run_times": {"this_property": ["r²SCAN single point with electric field gradients (7 atoms, 540 k-points): 5 s on 4 vCPUs (AMD EPYC).", "r²SCAN single point (7 atoms, 540 k-points): 8 s on 4 vCPUs (AMD EPYC).", "Together these used 52 vCPU-seconds."]}}